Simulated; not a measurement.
{"formula": "Y2CrVO8", "space_group": "F222", "property": "orbital make-up of the electronic states", "method": {"name": "r²SCAN+U (U = 1 eV on Cr and 1 eV on V), with Löwdin's projections of the states", "program": "our DFT code", "known_error": "In our tests on eleven compounds of Cr to Ni, VASP's U, which acts on other orbitals than our DFT code's, gave the d states 1 to 9 points more of the valence edge, in one made the lowest empty state another band's, and moved the d states' centre up by up to 0.4 eV and the anion's p down by up to 0.6 in the five where those were compared, while another choice of orbitals often changes a share by 10 to 60% of itself."}, "notes": ["Our DFT code projects the states on free atoms' orbitals, made orthogonal by Löwdin's method, and our own script averages over energy, so counts and shares are approximate.", "A shell's centre is the mean energy of the middle 80% of its filled states, over all its element's atoms, and its marks are the means around their 10% and 90% points. Its count includes its share of the bonds, so a formally empty shell has one too.", "What a shell has below the lowest energy that is counted, as in the 2s bands of N, O and F, is left out, so its count can be short.", "Energies are from the valence-band top, and states are counted down to −12 eV. A shell may have gaps between its marks, so its centre is a mean and needn't be a level. Weight in a distant band can pull a mark far out, and the centre too.", "The U lowers the filled states of the shell that it acts on and raises the empty ones, so these figures depend on its size.", "The shares of the highest filled and the lowest empty state are means over any states that are degenerate with them. Those within 0.3 eV can differ, since a flatter band nearby can outweigh that state.", "The rest of the states lies in shells that aren't named, such as most elements' outer s, or in no orbital, as between the atoms. Most metals' empty p shells aren't projected on, so their neighbours' counts and shares take in part of that weight.", "The d shell of Y is wide enough to take in part of the neighbours' states, so its weight in the filled states can be too high.", "The remaining notes are on the crystal's structure and ground state.", "r²SCAN+U can choose the wrong magnetic order, or give one to a crystal that really has none.", "With a U, an order of the d orbitals can distort a crystal far more than it really does."], "caution": "The crystal's structure or ground state is in some doubt; see the notes after the results.", "structure": {"cell": {"a": 6.266, "b": 10.028, "c": 10.113}, "sites": [["Y", "4a", 0, 0, 0], ["Y", "4c", 0.25, 0.25, 0.25], ["Cr", "4b", 0, 0, 0.5], ["V", "4d", 0.25, 0.25, 0.75], ["O", "16k", 0.0752, 0.1568, 0.8407], ["O", "16k", 0.1731, 0.0953, 0.4125]], "relaxed_in": "r²SCAN+U (U = 1 eV on Cr and 1 eV on V)", "starting_structure": "a calculated one, made by putting other elements into a structure from the Materials Project or the Crystallography Open Database and relaxing it with the learned potential PET-OMat"}, "values": {"filled_shells": {"Y 4d": {"electrons_per_atom": 1.1, "centre_eV": -4.58, "lower_mark_eV": -5.9, "upper_mark_eV": -2.9}, "Cr 3d": {"electrons_per_atom": 3.9, "centre_eV": -4.95, "lower_mark_eV": -6.1, "upper_mark_eV": -1.3}, "V 3d": {"electrons_per_atom": 2.9, "centre_eV": -5.01, "lower_mark_eV": -5.8, "upper_mark_eV": -4.0}, "O 2p": {"electrons_per_atom": 4.8, "centre_eV": -3.99, "lower_mark_eV": -5.7, "upper_mark_eV": -2.4}}, "shares_within_0.3_eV_of_the_valence_band_top_percent": {"Cr 3d": 47, "O 2p": 44, "Y 4d": 4, "V 3d": 1, "the rest": 5}, "shares_within_0.3_eV_of_the_conduction_band_bottom_percent": {"Cr 3d": 54, "O 2p": 35, "Y 4d": 5, "V 3d": 2, "the rest": 4}, "shares_of_the_highest_filled_state_percent": {"O 2p": 50, "Cr 3d": 44, "Y 4d": 2, "the rest": 4}, "shares_of_the_lowest_empty_state_percent": {"Cr 3d": 55, "O 2p": 27, "Y 4d": 10, "V 3d": 5, "the rest": 4}, "other_spins_edge_below_the_valence_band_top_eV": 2.03, "other_spins_edge_above_the_conduction_band_bottom_eV": 0.69, "top_and_bottom_have_opposite_spins": false}, "ground_state": {"method": "r²SCAN+U", "program": "our DFT code", "energy_above_hull_meV_per_atom": 1, "magnetic_order": "ferromagnetic", "kind_of_order_is_decided_in_this_method": false}, "notes_on_the_results": {"notes": ["The remaining notes are on the crystal's structure and ground state.", "The crystal's relaxation began in space group I-4m2 with 12 atoms in the primitive cell, and didn't keep that symmetry.", "The magnetic order is undecided, since the lowest states are too close to rank with confidence.", "The gap depends on the order: in r²SCAN+U and on the same k-points, another state, with opposed spins and no net moment, has a gap that is 0.15 eV wider.", "The electrons with a U may settle in several states, and this is the lowest that a search found in this cell.", "In our tests on oxides of tetravalent or pentavalent Cr, so narrow a gap in r²SCAN with a U was typically a quarter of HSE06's. So it may be several times too narrow, though the only one that we could set against measurement was too wide."]}, "run_times": {"this_property": ["Our DFT code, r²SCAN+U single point with density of states (12 atoms, 6×6×6 k-mesh, 12×12×12 k-mesh for the density of states, spin-polarised): 76 s on 16 vCPUs (AMD EPYC)."]}}